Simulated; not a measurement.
{"formula": "Cu5Sc5O13", "space_group": "P1", "property": "dielectric response", "method": {"name": "PBEsol+U (U = 7 eV on Cu) perturbation theory, at 0 K, in its magnetic order", "program": "dft", "known_error": "In our tests of PBEsol on magnetic insulators, nearly all with a U, the electronic permittivity was typically 17% above the measured one (17 crystals, whose mean errors ran from 5 to 40%), and the static one typically 15% off, mostly too high, and at worst by about 43% (19, many measured at room temperature)."}, "notes": ["The indices and the reflectance, at normal incidence, hold well below the gap and above the vibrations, and the polarisability is by Clausius and Mossotti's relation. A single permittivity is a mean over directions, and the single index and the reflectance follow from the mean electronic permittivity. The principal indices are listed lowest first, and the birefringence is their spread.", "Tensors have x along a and y in the plane of a and b, and a Born tensor is that of the atom at its site's listed position, with a row for each direction of the field. An element's sites are numbered in the structure's order.", "The listed frequencies are harmonic, at Γ and transverse, with each degenerate set given once. Stability away from Γ wasn't calculated.", "The static permittivity is for a cell that keeps its shape, so it leaves out any part from a piezoelectric strain.", "The remaining notes are on the crystal's structure and ground state.", "r²SCAN can choose the wrong magnetic order, or give one to a crystal that really has none."], "caution": "Some of these results are doubtful; see the notes after them.", "values": {"static_permittivity": 30.4, "electronic_permittivity": 11.9, "ionic_permittivity": 18.5, "refractive_index": 3.44, "principal_refractive_indices": [3.057, 3.313, 3.908], "birefringence": 0.851, "reflectance_below_the_gap": 0.302, "electronic_polarisability_Å3_per_formula_unit": 49.6, "static_permittivity_tensor": [[31.6, 5.4, 13.1], [5.4, 20.7, 11.2], [13.1, 11.2, 38.8]], "electronic_permittivity_tensor": [[11.2, 0.2, 1.7], [0.2, 11.1, 2.2], [1.7, 2.2, 13.3]], "born_charges_e": [{"site": "Cu1", "mean": 2.18, "tensor": [[2.35, 0.33, 0.41], [0.62, 2.61, -0.17], [1.96, -0.01, 1.59]]}, {"site": "Cu2", "mean": 1.87, "tensor": [[1.25, 0.02, 0.45], [0.03, 2.85, 0.17], [0.07, 1.17, 1.5]]}, {"site": "Cu3", "mean": 1.6, "tensor": [[0.67, 0.24, -0.5], [-0.32, 2.22, -0.37], [-0.04, 0.14, 1.9]]}, {"site": "Cu4", "mean": 2.15, "tensor": [[1.56, -0.08, -0.15], [-0.78, 2.64, -0.09], [-2.14, 0.05, 2.25]]}, {"site": "Cu5", "mean": 0.37, "tensor": [[-2.28, -0.49, 0.24], [-0.72, 2.32, -0.31], [-1.76, -0.46, 1.07]]}, {"site": "Sc1", "mean": 4.15, "tensor": [[7.13, -0.33, -2.08], [0.81, 3.46, -0.64], [2.32, 0.03, 1.85]]}, {"site": "Sc2", "mean": 4.3, "tensor": [[4.11, -0.5, 0.34], [0.22, 3.27, 0.14], [1.08, -0.52, 5.5]]}, {"site": "Sc3", "mean": 3.1, "tensor": [[2.62, 0, 0.85], [0.06, 3.99, -0.31], [0.16, 0.41, 2.69]]}, {"site": "Sc4", "mean": 3.97, "tensor": [[3.17, 0.39, -1.23], [-0.94, 3.69, 0.81], [-2.58, 1.22, 5.05]]}, {"site": "Sc5", "mean": 4.19, "tensor": [[4.08, -0.47, 1.92], [0.08, 3.94, 0.49], [-0.77, 0.66, 4.56]]}, {"site": "O1", "mean": -2.04, "tensor": [[-1.88, -0.37, -0.56], [-0.46, -2.2, 0.21], [-0.69, 1.32, -2.02]]}, {"site": "O2", "mean": -2.01, "tensor": [[-2.02, 0.26, -0.58], [-0.39, -3.32, 0.89], [-0.53, -1.33, -0.7]]}, {"site": "O3", "mean": -3.16, "tensor": [[-2.7, -0.02, -1.24], [-0.32, -1.56, -1.29], [-1.3, -0.95, -5.21]]}, {"site": "O4", "mean": -2.27, "tensor": [[-2.4, 1.39, 0.38], [-0.25, -1.95, -0.17], [-0.14, 2.53, -2.45]]}, {"site": "O5", "mean": -1.98, "tensor": [[-1.87, -1.3, 1.01], [0.02, -3.53, 0.67], [0.36, -2.59, -0.53]]}, {"site": "O6", "mean": 0.91, "tensor": [[2.4, 0.45, 1.25], [1.15, -0.52, 0.3], [2.53, -0.18, 0.85]]}, {"site": "O7", "mean": -2.58, "tensor": [[-2.28, 0.56, -1.09], [0.34, -2.38, 0.27], [0.29, 0.61, -3.08]]}, {"site": "O8", "mean": -2.5, "tensor": [[-1.94, -0.51, -0.42], [-0.03, -2.84, 0.05], [0.2, -0.18, -2.73]]}, {"site": "O9", "mean": -2.2, "tensor": [[-2.19, -2.44, 1.07], [-0.05, -3.08, 0.45], [0.06, -1.08, -1.35]]}, {"site": "O10", "mean": -2.31, "tensor": [[-2.36, 2.36, -0.8], [0.24, -2.47, 0.1], [0.01, 1.01, -2.09]]}, {"site": "O11", "mean": -2.45, "tensor": [[-2.31, 0.24, -0.05], [0.8, -1.6, -1.15], [1.56, -1.61, -3.45]]}, {"site": "O12", "mean": -2.84, "tensor": [[-2.63, 0.57, 0.01], [0.05, -2.98, -0.4], [-0.34, -0.64, -2.9]]}, {"site": "O13", "mean": -2.45, "tensor": [[-2.48, -0.29, 0.78], [-0.15, -2.55, 0.35], [-0.32, 0.38, -2.3]]}], "infrared_active_frequencies_cm-1": [89, 95, 111, 115, 122, 131, 141, 143, 151, 164, 171, 181, 192, 197, 203, 212, 227, 234, 250, 259, 261, 276, 283, 284, 294, 298, 302, 306, 327, 332, 339, 343, 347, 353, 354, 362, 367, 368, 377, 384, 393, 402, 407, 409, 419, 429, 443, 455, 472, 475, 487, 496, 509, 518, 532, 544, 549, 563, 581, 585, 605, 611, 631, 638, 652, 661], "permittivity_that_each_adds": [1.09, 0.61, 0.96, 3.05, 0.17, 0.35, 0.0, 0.11, 0.18, 0.02, 0.15, 0.03, 0.13, 0.9, 0.06, 0.08, 0.17, 0.67, 0.26, 0.04, 0.37, 0.17, 0.13, 0.64, 0.32, 0.42, 0.65, 0.59, 0.46, 0.1, 0.31, 0.23, 0.16, 0.31, 0.52, 0.27, 0.09, 0.46, 0.21, 0.04, 0.21, 0.05, 0.12, 0.26, 0.06, 0.03, 0.16, 0.19, 0.29, 0.2, 0.04, 0.04, 0.05, 0.09, 0.09, 0.08, 0.04, 0.6, 0.14, 0.01, 0.08, 0.04, 0.15, 0.05, 0.0, 0.01], "other_optical_frequencies_cm-1": [], "highest_polar_longitudinal_frequency_cm-1": 667}, "structure": {"cell": {"a": 5.748, "b": 5.948, "c": 8.702, "alpha": 71.32, "beta": 70.71, "gamma": 81.2}, "sites": [["Cu", "1a", 0, 0, 0], ["Cu", "1a", 0.16, 1.0007, 0.6283], ["Cu", "1a", 0.3537, 0.0085, 0.2411], ["Cu", "1a", 0.5577, 1, 0.8449], ["Cu", "1a", 0.7501, 0.0157, 0.4428], ["Sc", "1a", 0.0619, 0.5141, 0.3305], ["Sc", "1a", 0.2613, 0.4582, 0.9442], ["Sc", "1a", 0.4607, 0.5545, 0.524], ["Sc", "1a", 0.6643, 0.5118, 0.1282], ["Sc", "1a", 0.8616, 0.4602, 0.7379], ["O", "1a", 0.1625, 0.67, 0.7115], ["O", "1a", 0.1643, 0.3328, 0.5536], ["O", "1a", 0.2903, 0.0557, 0.0381], ["O", "1a", 0.3415, 0.3321, 0.1846], ["O", "1a", 0.3866, 0.6872, 0.2847], ["O", "1a", 0.4232, 0.9568, 0.446], ["O", "1a", 0.5272, 0.3358, 0.7482], ["O", "1a", 0.5726, 0.6648, 0.8963], ["O", "1a", 0.7424, 0.3426, 0.3713], ["O", "1a", 0.813, 0.6899, 0.4996], ["O", "1a", 0.8956, 0.0486, 0.8035], ["O", "1a", 0.9147, 0.3235, 0.979], ["O", "1a", 0.9911, 0.6703, 0.0928]], "relaxed_in": "r²SCAN", "starting_structure": "a calculated one from the Materials Project"}, "ground_state": {"method": "r²SCAN", "program": "dft", "energy_above_hull_meV_per_atom": 59, "magnetic_order": "ferrimagnetic"}, "notes_on_the_results": {"notes": ["For one entry of the Born tensor of the site O6, PBEsol+U, on its own structure, gives 2.40 e and HSE06 gives −0.73 e. So large a difference is rare in our runs, and either calculation's Born charges may be far off, as may any figure that rests on them.", "In r²SCAN the gap is under 0.3 eV, so the crystal was relaxed again in PBEsol+U, with a U of 7 eV on Cu. These results are for that crystal, and the structure that is given is the one from which it began. The new cell is 0.2% smaller, and its gap on the k-mesh is 0.20 eV.", "The k-mesh may be coarse for the vibrations. It wasn't refined further, since a small error in their forces would change the static permittivity by under 4%.", "The least direct gap is only 0.39 eV in PBEsol+U, whose gaps are usually too narrow, so the electronic permittivity and the figures that grow with it may be too large. In our tests r²SCAN's ε∞ was 7% above measurement in GaAs, but 29% in Cu₂O, whose band edge has d states.", "Of the 18.5 that the ions add to the mean permittivity, 3.05 comes from the vibration at 115 cm⁻¹ (kinetic energy 80% Cu and 11% Sc). The lowest vibration that adds 0.1 or more is at 89 cm⁻¹ (90% Cu), and adds 1.09. The polar vibrations' mean frequency, weighted by what each adds and taken over inverse squares, is 163 cm⁻¹.", "The lowest optical vibration's kinetic energy is 90% Cu, and the highest one's 97% O.", "With so narrow a gap the electronic permittivity can be far off.", "A separate calculation in HSE06, on the structure that is given, gave a mean electronic permittivity of 6.62. HSE06 was usually the nearer to measurement in our tests on magnets, so this record's electronic permittivity and indices may be too high by more than its known error says. But with so narrow a gap HSE06's can be far off too.", "The remaining notes are on the crystal's structure and ground state.", "Without a U, the gap in r²SCAN of a compound with moments on an open d shell can be several times too narrow."]}, "run_times": {"this_property": ["PBEsol+U single point, 4 runs (23 atoms, spin-polarised): from 16 s (45 k-points) to 68 s (192 k-points) on 16 vCPUs, summing to 2.9 min.", "PBEsol+U single point, 2 runs (23 atoms, 24 k-points, spin-polarised, light settings): 27 to 34 s each on 4 vCPUs (AMD EPYC).", "PBEsol+U search for the lowest filling of the orbitals, 2 runs (23 atoms, 12 k-points, spin-polarised, light settings): 38 s to 3.5 min each on 4 vCPUs (AMD EPYC).", "PBEsol+U relaxation (23 atoms, 75 k-points, spin-polarised, 6 steps): 33 s on 16 vCPUs (AMD EPYC).", "PBEsol+U single point with band energies, 3 runs (23 atoms, 196 k-points, spin-polarised): from 55 s (bands at 45 k-points) to 1.9 min (bands at 286 k-points) on 16 vCPUs (AMD EPYC), summing to 3.8 min.", "PBEsol+U DFPT Γ-point phonons, permittivity and Born charges with their ground state (23 atoms, 196 k-points, further k-points of its own for the field's response, spin-polarised): 29 min on 16 vCPUs (AMD EPYC).", "Together these used 10 vCPU-hours."]}}